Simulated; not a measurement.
{"property": "core-level binding energies and their shifts (XPS)", "surface": "bare monoclinic HfO₂(-111)", "species": "EtCOOH (propionic acid), adsorbed whole. 2 of its O are each bonded to 1 Hf of the surface; 1 of its C is bonded to 1 O of the surface. It donates 1 hydrogen bond. Within the slab 1 Hf–O bond opened.", "structure_from": "r²SCAN+rVV10 in our DFT code relaxed it, after a search with a learned potential. It's the lowest structure found in which the adsorbate stays whole, but the search also met a lower product of a reaction. In that functional it lies at -2.06 eV from the clean slab and the free adsorbate.", "series": ["Core levels after adsorption of the carboxylic acids, RCOOH, on bare monoclinic HfO₂(-111), changing the group R", "Core levels after adsorption of ethyl compounds, EtX, on bare monoclinic HfO₂(-111), changing the head group X", "Core levels after adsorption of EtCOOH on bare oxides, changing the oxide", "Core levels after adsorption of EtCOOH on monoclinic HfO₂(-111), changing how the surface is ended"], "slab": "The slab was cut from the bulk crystal, with 3 trilayers, of which the lowest is held. Its back is bare and relaxed. Here its cell has 74 O, 36 Hf, 3 C and 6 H in all, on 1.31 nm², which makes 0.76 of the added species per nm².", "definition": "A binding energy is the energy that takes one electron out of that atom's core shell, with the other electrons relaxed and the nuclei held, as in the main line of an X-ray photoelectron spectrum (XPS). It counts from the clean face's vacuum level, with the substrate's own lines held where they are on the clean face, as spectra are aligned in practice. A measured spectrum counts from the sample's Fermi level, and so lies several eV lower, so it's the distances between the lines here, the substrate's included, that compare with one. A shift is this line less the other, so that a positive one is a higher binding energy. Its initial-state part is the change in the depth of the shell's Kohn–Sham level without a hole, and its final-state part is the rest, which is negative where the hole is better screened. Satellites, multiplets and vibrations are left out.", "method": "Plane-wave PAW DFT in VASP 6.6.1, in r²SCAN, HSE06 and PBEsol, all on that one structure, with a cutoff of 450 eV, real-space projectors, Gaussian smearing of 0.05 eV, the Γ point, and the Coulomb kernel cut off across the vacuum. The PAW files are O, Hf_sv_GW, C and H. Each energy is the difference of two self-consistent total energies, with and without the hole (ΔSCF). The hole is spherical and has no spin, and the rest of the core is frozen. The runs have no spin. The electron leaves the slab. Our own classical correction turns the thin slab, with a hole in every cell, into a thick solid with one hole. It treats the hole as a charge in a layered dielectric (after Komsa and Pasquarello, Phys. Rev. Lett. 110, 095505, 2013), whose permittivity is the slab's own answer to a field in r²SCAN. With a hole the bands' fillings are held, with few or no empty bands, so VASP's warnings of too few bands and of their order are expected. The energy is minimised until a step gains under 3 meV, or for at most 16 steps (twice, if those still gain over 30), in PBEsol from the ground state's orbitals, and then in each other functional from the last one's. That aims at the state which grows out of the ground state, though where the hole pulls an empty level down, electrons can drift into it. Charges are Bader's, from critic2, and count the hole's own. They're only a rough guide to a shift, since a hole makes its atom's basin swell, and the border between two atoms of one element moves easily. So a species' gain of Bader electrons overstates what the hole draws from the slab, most of all where its atom is bonded to the surface. A bond here is a distance within about 0.4 Å of the sum of two covalent radii.", "scale": "The calculation gives only differences, so each functional is made to match one measured line of each element, which no shift depends on: O 1s at 539.9 eV in H2O gas (as given by Ozaki et al., 2016); C 1s at 290.84 eV in CH4 gas (as given by Wang and Chong, 2025); Hf 4f7/2 at 14.2 eV from the Fermi level in hafnium (as given by the X-Ray Data Booklet), with HSE06 made to match r²SCAN on HfCl4 gas instead. ", "known_errors": "Our lab check was on OH, water and small molecules on oxides, half of them on TiO₂. r²SCAN missed 14 measured shifts between two lines of one element in one sample by 0.30 eV on average, or 11% of their mean size (HSE06 by 0.31 eV and PBEsol by 0.29 eV), and by 1.1 at most, and had the right sign in 14 of the 14 of 0.2 eV or more. It missed 4 distances between lines of unlike elements by 0.34 eV on average, or 0.16% (HSE06 by 0.26 eV and PBEsol by 0.53 eV), and by 0.5 at most. That met our own marks. It had no case like this one, with such a species on this sort of substrate, so these values' errors may be larger. A transition metal's own line in a compound is less sure: r²SCAN missed 6 measured shifts of Ti, Cr, Fe and Co between gases by 0.45 eV on average, or 18% (HSE06 by 0.30 eV). The scale of Hf is set in a metallic crystal, and carries over to other materials less well. On such scales r²SCAN's binding energies of gases were off from measurements by -0.1 to +0.1 eV for Sn, -1.2 to -0.3 eV for Ti, -1.1 to -0.3 eV for Cr, +0.3 to +0.4 eV for Fe and +0.2 to +0.9 eV for Co (at most 0.3%), and no other element was tested. A distance between such a line and another element's has that error too, and shifts between like compounds should be surer. On the molecules by which we chose the PAW files, r²SCAN's shifts differed on average from those of all-electron PySCF, whose whole core relaxes, by 0.03 eV for O (2%; 8 molecules; 0.05 eV in the final-state part alone), 0.05 eV for C (1%; 10 molecules; 0.03 eV in the final-state part alone) and 0.04 eV for Hf (2%; 3 molecules; 0.25 eV in the final-state part alone). In tests on a few insulators and semiconductors, a line moved by 0.03 eV on average and 0.16 at most with the holes twice as far apart, at the same coverage (21 holes, in PBEsol); by 0.03 eV on average and 0.10 at most with a thicker slab (9 holes, in PBEsol); by 0.01 eV on average and 0.08 at most with a finer k-mesh (15 holes, in PBEsol); by 0.03 eV on average and 0.13 at most with a cutoff of 600 eV and exact projectors (9 holes, in r²SCAN). Between our thin slabs of one compound, the distance of the substrate's own lines from each other varies by up to about 0.4 eV (0.7 in SrTiO₃). No shift of a surface species from a free molecule was checked against measurements, and such a one also has the error of the face's vacuum level. The lines are for this coverage, and include the field of the species in the other cells. In three PBEsol tests outside metals, a quarter of the coverage moved a line by 0.14 to 0.37 eV, or 14 to 27% of the species' change to the vacuum level. A line also depends on its structure: bonds 0.02 Å shorter moved one molecule's Hf 4f by 0.22 eV.", "substrate": {"about": "Its own lines are of a hole on one atom near the clean slab's middle, which is only 4 Å under its outermost atoms, moved by their initial-state shifts to the mean of that element's atoms there.", "binding_energy_eV": {"Hf 4f7/2": {"r²SCAN": 21.57, "HSE06": 21.54, "PBEsol": 21.24}, "O 1s": {"r²SCAN": 535.48, "HSE06": 535.48, "PBEsol": 535.65}}, "standard_deviation_of_those_atoms'_levels_in_r²SCAN_eV": {"Hf": 0.1, "O": 0.33}, "electronic_permittivity_in_the_slab's_middle_in_r²SCAN": 4.5, "change_of_the_vacuum_level_from_the_clean_face's_in_r²SCAN_eV": -0.23}, "lines": [{"line": "O 1s", "atom": "O1", "which_is": "O in EtCOOH, bonded to C, and to Hf of the surface", "atoms_like_it_with_itself": 1, "bond_lengths_ang": {"C": [1.33], "surface Hf": [2.03]}, "height_over_the_clean_face's_outermost_heavy_atom_ang": 0.7, "binding_energy_eV": {"r²SCAN": 536.42, "HSE06": 536.37, "PBEsol": 536.52}, "shifts": [{"from": "the substrate's own line", "eV": {"r²SCAN": 0.94, "HSE06": 0.89, "PBEsol": 0.87}, "initial-state_part_in_r²SCAN_eV": -0.04, "final-state_part_in_r²SCAN_eV": 0.98}, {"from": "free EtCOOH's O bonded to C", "eV": {"HSE06": -1.69, "PBEsol": -1.6}, "initial-state_part_in_r²SCAN_eV": 0.25, "final-state_part_in_r²SCAN_eV": -1.89}], "in_r²SCAN": {"bader_charge_without_and_with_the_hole_e": [-1.28, -0.73], "species'_gain_of_bader_electrons_with_the_hole": 0.32, "correction_for_the_hole's_images_already_included_eV": 2.44}}, {"line": "C 1s", "atom": "C2", "which_is": "C in EtCOOH, bonded to 2 O and C, and to O of the surface", "atoms_like_it_with_itself": 1, "bond_lengths_ang": {"O": [1.33, 1.5], "C": [1.51], "surface O": [1.42]}, "height_over_the_clean_face's_outermost_heavy_atom_ang": 1.0, "binding_energy_eV": {"r²SCAN": 294.27, "HSE06": 294.46, "PBEsol": 294.21}, "shifts": [{"from": "free EtCOOH's C bonded to 2 O and C", "eV": {"r²SCAN": -0.7, "HSE06": -0.73, "PBEsol": -0.66}, "initial-state_part_in_r²SCAN_eV": 1.32, "final-state_part_in_r²SCAN_eV": -2.02}], "in_r²SCAN": {"bader_charge_without_and_with_the_hole_e": [1.57, 0.45], "species'_gain_of_bader_electrons_with_the_hole": 0.7, "correction_for_the_hole's_images_already_included_eV": 2.52}}, {"line": "O 1s", "atom": "O3", "which_is": "O in EtCOOH, bonded to H and C, and to Hf of the surface", "atoms_like_it_with_itself": 1, "bond_lengths_ang": {"H": [0.99], "C": [1.5], "surface Hf": [2.21]}, "hydrogen_bonds": ["donated to O, 1.83 Å from the H"], "height_over_the_clean_face's_outermost_heavy_atom_ang": 0.7, "binding_energy_eV": {"r²SCAN": 537.71, "HSE06": 537.72, "PBEsol": 537.76}, "shifts": [{"from": "the substrate's own line", "eV": {"r²SCAN": 2.22, "HSE06": 2.24, "PBEsol": 2.11}, "initial-state_part_in_r²SCAN_eV": 1.19, "final-state_part_in_r²SCAN_eV": 1.03}, {"from": "free EtCOOH's O bonded to H and C", "eV": {"r²SCAN": -2.3, "HSE06": -2.3, "PBEsol": -2.25}, "initial-state_part_in_r²SCAN_eV": -0.1, "final-state_part_in_r²SCAN_eV": -2.2}], "in_r²SCAN": {"bader_charge_without_and_with_the_hole_e": [-1.22, -0.77], "species'_gain_of_bader_electrons_with_the_hole": 0.29, "correction_for_the_hole's_images_already_included_eV": 2.44}}, {"line": "C 1s", "atom": "C4", "which_is": "C in EtCOOH, bonded to 2 H and 2 C", "atoms_like_it_with_itself": 1, "bond_lengths_ang": {"H": [1.09, 1.09], "C": [1.51, 1.52]}, "height_over_the_clean_face's_outermost_heavy_atom_ang": 2.4, "binding_energy_eV": {"r²SCAN": 290.05, "HSE06": 290.07, "PBEsol": 290.09}, "shifts": [{"from": "free EtCOOH's C bonded to 2 H and 2 C", "eV": {"r²SCAN": -1.38, "HSE06": -1.4, "PBEsol": -1.36}, "initial-state_part_in_r²SCAN_eV": -0.18, "final-state_part_in_r²SCAN_eV": -1.2}], "in_r²SCAN": {"bader_charge_without_and_with_the_hole_e": [0.11, -1.05], "species'_gain_of_bader_electrons_with_the_hole": 0.21, "correction_for_the_hole's_images_already_included_eV": 2.77}}, {"line": "C 1s", "atom": "C5", "which_is": "C in EtCOOH, bonded to 3 H and C", "atoms_like_it_with_itself": 1, "bond_lengths_ang": {"H": [1.09, 1.09, 1.09], "C": [1.52]}, "height_over_the_clean_face's_outermost_heavy_atom_ang": 2.8, "binding_energy_eV": {"r²SCAN": 289.84, "HSE06": 289.84, "PBEsol": 289.84}, "shifts": [{"from": "free EtCOOH's C bonded to 3 H and C", "eV": {"r²SCAN": -1.1, "HSE06": -1.12, "PBEsol": -1.11}, "initial-state_part_in_r²SCAN_eV": 0.02, "final-state_part_in_r²SCAN_eV": -1.12}], "in_r²SCAN": {"bader_charge_without_and_with_the_hole_e": [0.04, -1.11], "species'_gain_of_bader_electrons_with_the_hole": 0.14, "correction_for_the_hole's_images_already_included_eV": 2.85}}, {"line": "Hf 4f7/2", "atom": "Hf6", "which_is": "surface Hf bonded to 6 O, and to O of the species", "atoms_like_it_with_itself": 1, "bond_lengths_ang": {"O": [2.03, 2.06, 2.14, 2.14, 2.18, 2.19], "species O": [2.21]}, "height_over_the_clean_face's_outermost_heavy_atom_ang": -1.3, "binding_energy_eV": {"r²SCAN": 21.67, "HSE06": 21.65, "PBEsol": 21.32}, "shifts": [{"from": "the substrate's own line", "eV": {"r²SCAN": 0.1, "HSE06": 0.12, "PBEsol": 0.08}, "initial-state_part_in_r²SCAN_eV": -0.03, "final-state_part_in_r²SCAN_eV": 0.13}], "in_r²SCAN": {"bader_charge_without_and_with_the_hole_e": [2.64, 2.79], "correction_for_the_hole's_images_already_included_eV": 2.23}}, {"line": "O 1s", "atom": "O7", "which_is": "surface O bonded to 2 Hf, and to C of the species", "atoms_like_it_with_itself": 1, "bond_lengths_ang": {"Hf": [2.14, 2.19], "species C": [1.42]}, "height_over_the_clean_face's_outermost_heavy_atom_ang": 0.0, "binding_energy_eV": {"r²SCAN": 536.79, "HSE06": 536.79, "PBEsol": 536.9}, "shifts": [{"from": "the substrate's own line", "eV": {"r²SCAN": 1.31, "HSE06": 1.3, "PBEsol": 1.25}, "initial-state_part_in_r²SCAN_eV": 0.68, "final-state_part_in_r²SCAN_eV": 0.63}], "in_r²SCAN": {"bader_charge_without_and_with_the_hole_e": [-1.27, -0.75], "correction_for_the_hole's_images_already_included_eV": 2.38}}, {"line": "Hf 4f7/2", "atom": "Hf8", "which_is": "surface Hf bonded to 5 O, and to O of the species", "atoms_like_it_with_itself": 1, "bond_lengths_ang": {"O": [2.04, 2.06, 2.07, 2.1, 2.23], "species O": [2.03]}, "height_over_the_clean_face's_outermost_heavy_atom_ang": -1.1, "binding_energy_eV": {"r²SCAN": 21.47, "HSE06": 21.45, "PBEsol": 21.15}, "shifts": [{"from": "the substrate's own line", "eV": {"r²SCAN": -0.1, "HSE06": -0.08, "PBEsol": -0.09}, "initial-state_part_in_r²SCAN_eV": -0.26, "final-state_part_in_r²SCAN_eV": 0.16}], "in_r²SCAN": {"bader_charge_without_and_with_the_hole_e": [2.62, 2.76], "correction_for_the_hole's_images_already_included_eV": 2.24}}], "agreement_of_the_functionals": {"shifts_whose_sign_they_agree_on": 8, "shifts_whose_sign_they_disagree_on": 0, "other_shifts_within_0.1_eV_of_zero_in_one_or_more": 2, "their_mean_span": "0.06 eV, or 5% of the shifts' mean size"}, "clean_face's_top_atoms'_binding_energies_in_r²SCAN_eV": ["O bonded to 2 Hf, 0.0 Å deep: 534.35", "Hf bonded to 6 O, 1.4 Å deep: 21.67", "O bonded to 3 Hf, 0.5 Å deep: 535.17", "Hf bonded to 7 O, 1.4 Å deep: 21.33", "O bonded to 4 Hf, 2.2 Å deep: 535.37", "O bonded to 3 Hf, 1.0 Å deep: 535.04", "O bonded to 3 Hf, 2.5 Å deep: 535.28"], "structure": {"about": "In Å, with z along the outward normal. The atoms with lines are numbered, and the rest of the species and the slab's nearest atoms follow.", "cell_ang": [[11.87, 0.0, 0.0], [-4.945, 11.033, 0.0], [0.0, 0.0, 23.0]], "atoms": ["O1 0.00 0.00 0.00", "C2 -0.72 1.07 0.32", "O3 -2.18 0.86 0.04", "C4 -0.59 1.52 1.76", "C5 0.83 1.92 2.14", "Hf6 -2.20 1.76 -1.98", "O7 -0.52 2.11 -0.62", "Hf8 0.44 -1.00 -1.71", "H 0.88 2.13 3.21", "H 1.54 1.13 1.89", "H 1.15 2.82 1.60", "H -0.92 0.68 2.37", "H -1.29 2.34 1.91", "H -2.53 -0.06 0.06", "O -3.69 -1.27 -0.66", "O -4.14 1.16 -1.81", "O 1.65 -2.64 -1.58", "O -3.30 3.50 -1.81", "O -0.84 -2.51 -1.13", "O 0.42 -1.14 -3.78", "O 2.40 -0.25 -1.78", "O -0.89 3.24 -2.80", "O -1.51 -0.21 -2.48", "Hf 0.99 3.31 -1.56", "O -2.49 1.60 -4.13", "O 2.45 2.32 -0.67", "Hf -2.67 -2.21 -2.10", "O -0.16 5.13 -1.13", "Hf -5.31 -0.51 -1.58", "Hf 3.53 -2.00 -2.11", "Hf -5.32 2.90 -1.85", "Hf 0.30 -4.31 -1.54", "Hf -2.02 5.14 -2.10", "Hf -1.30 -0.21 -4.62", "Hf -1.18 3.21 -4.92", "O 1.85 2.38 -3.13"]}, "run_times": ["the ground state of a slab in VASP, in PBEsol and then r²SCAN and then HSE06, with its answer to a field (119 atoms): 3,444 s on 16 vCPUs (Intel Xeon).", "a core hole of a slab in VASP, in PBEsol and then r²SCAN and then HSE06, 8 runs (119 atoms): 1,529 to 2,181 s each on 16 vCPUs (AMD EPYC, Intel Xeon)."]}